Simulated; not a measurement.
{"formula": "Zn3Sb4O6F6", "space_group": "I-43m", "property": "effective masses", "method": {"name": "r²SCAN without spin–orbit coupling or phonons, as the bare bands' conductivity masses, averaged over each edge's carriers at 300 K", "program": "The DFT code and BoltzTraP2 26.3.1", "known_error": "In our tests against HSE06 with spin–orbit coupling, r²SCAN's mean masses were 8% off for the electrons of 12 semiconductors and 13% off for the holes of nine, which were mostly too light."}, "notes": ["The distance to the next band is the least at one k-point, among the states within 0.1 eV of the edge.", "Spin–orbit coupling on its heavy atoms can change the masses markedly.", "The remaining notes are on the crystal's structure and ground state.", "The gap in r²SCAN is typically 20 to 30% too narrow, by our tests."], "caution": "Some of these results are doubtful; see the notes after them.", "structure": {"cell": {"a": 8.166}, "sites": [["Zn", "6b", 0, 0.5, 0.5], ["Sb", "8c", 0.1608, 0.1608, 0.1608], ["O", "12e", 0.2498, 0, 0], ["F", "12d", 0.25, 0.5, 0]], "relaxed_in": "r²SCAN", "starting_structure": "a measured one from the Crystallography Open Database"}, "values": {"electron_mass_mₑ": 0.58, "electron_density_of_states_mass_mₑ": 0.91, "effective_density_of_conduction_states_at_300_K_per_cm3": 2.2e+19, "conduction_bottom_at": "H", "distance_to_the_next_conduction_band_eV": 0.0, "hole_mass_mₑ": 1.8, "hole_density_of_states_mass_mₑ": 6.2, "effective_density_of_valence_states_at_300_K_per_cm3": 3.9e+20, "valence_top_at": "Γ", "distance_to_the_next_valence_band_eV": 0.0}, "ground_state": {"method": "r²SCAN", "program": "dft", "energy_above_hull_meV_per_atom": 0, "magnetic_order": "none"}, "notes_on_the_results": {"notes": ["Two bands meet at the conduction bottom.", "Two bands meet at the valence top.", "HSE06 puts the valence top at H, so the holes' masses may differ from these."]}, "run_times": {"this_property": ["r²SCAN single point with band energies, 2 runs (19 atoms, 32 k-points): 13 s (bands at 16 k-points) and 15 s (bands at 26 k-points) on 4 vCPUs (AMD EPYC).", "r²SCAN single point with band energies, 4 runs (19 atoms, 32 k-points): from 19 s (bands at 146 k-points) to 44 s (bands at 320 k-points) on 16 vCPUs (AMD EPYC), summing to 2.0 min.", "BoltzTraP2, band interpolation and Boltzmann transport (19 atoms, 8 bands, 241 irreducible k-points): 5 s on 4 vCPUs (AMD EPYC).", "Together these used 35 vCPU-minutes."]}}